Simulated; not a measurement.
{"formula": "Ba6H8S", "space_group": "R-3", "property": "magnetic ground state among collinear orders", "method": {"name": "r²SCAN", "program": "dft", "known_error": "On metals with no moment on V to Ni or in an f shell in our tests, it told rightly whether a magnet has a net moment or is an antiferromagnet in 4 of 7, gave moments to 7 of 18 that have no magnetic order, and made weak magnets' moments several times too large. Its competing phases and elements may have used any of our builds. Put on one zero, their energies agreed within 0.13 meV per atom in nine of ten, but about one magnetic run in fifty ended in another state."}, "notes": ["The moments are spins alone, and a site's is that within a sphere whose radius is about 0.4 of its atom's shortest bond.", "The polarisation is averaged over about 0.1 eV.", "r²SCAN can give a metal moments that are too large, or that the real one lacks, and can choose the wrong order."], "caution": "Some of these results are doubtful; see the notes after them.", "values": {"magnetic_order": "ferromagnetic", "kind_of_order_is_decided_in_this_method": false, "net_moment_μB_per_formula_unit": 2.0, "magnetisation_T": 0.065, "site_moments_μB": {"Ba": 0.04}, "spin_polarisation_at_fermi_level_percent": 97, "whole_band_gap_of_the_insulating_spin_eV": 3.04, "list_of_orders": [{"order": "parallel spins", "energy_meV_per_magnetic_atom": 0}, {"order": "no moments", "energy_meV_per_magnetic_atom": 36}]}, "structure": {"cell": {"a": 7.659, "c": 21.264}, "sites": [["Ba", "18f", 0.0018, 0.3385, 0.2458], ["H", "6c", 0, 0, 0.3341], ["H", "18f", 0.0029, 0.3404, 0.4538], ["S", "3a", 0, 0, 0]], "relaxed_in": "r²SCAN", "starting_structure": "a calculated one from the Alexandria database"}, "ground_state": {"method": "r²SCAN", "program": "dft", "energy_above_hull_meV_per_atom": 38}, "notes_on_the_results": {"notes": ["By their coarse meshes of k-points, the list's energies can be several meV off.", "The magnetic order is undecided, since a rougher run with opposed spins, which are slight within the atomic spheres, ended near or below parallel spins and wasn't followed up. The values are for the lowest of the other states.", "No state is clearly lower than this one, of those found from seven collinear starts. The list's distances and energies, per Ba, are from rougher runs with fewer k-points, on the structure relaxed from parallel spins. With the two compared states relaxed and with the full k-points, the best other state lies 32 meV per Ba higher. Most of the moment lies outside the spheres of the atoms that count as magnetic, so these energies aren't couplings between those atoms' spins. One rougher run, whose opposed spins are slight within the atomic spheres, ended 0.2 meV per Ba above parallel spins, and isn't counted among the other states. So parallel spins may lead by less or not at all.", "It is a half-metal, with its gap in the minority spin."]}}